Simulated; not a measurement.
{"formula": "Rb2PaNp3O12", "space_group": "P1", "property": "relaxed structure and formation energy", "method": {"name": "r²SCAN", "program": "dft", "known_error": "On compounds of Pa to Cm in our tests, with or without rVV10, it missed over 50 measured formation enthalpies by 0.07 to 0.08 eV per atom and 147 volumes by 2.2% on average."}, "notes": ["A learned potential took the relaxation's first steps, and DFT finished it. No distortion of lower symmetry was looked for, except any that an order of spins or orbitals brings, so the crystal may be unstable against one.", "The values with spin–orbit coupling rest on a further run, with no atom moved and the spins started along c. All the others leave it out. With Pa to Cm we haven't tested the coupling's effect on the formation energy against measurement, and it can differ much between functionals and between programs.", "The hull is built from a list of measured and predicted phases of these elements, in the same method. Most of those were relaxed by a learned potential and then loosely by DFT, which in a few left the potential's cell as it was.", "In our tests the cohesive energies of Th to Cm missed by up to 1 eV per atom.", "A label such as Rb1 counts that element's sites, in the structure's order.", "The formation energy is relative to bcc Rb, tetragonal Pa, α-Np and O₂ molecules.", "Our list of phases has no other structure of this formula, so none was compared.", "Few compounds of Pa have been made, so a missing competing phase is likelier than usual.", "A partly filled 5f shell has several states in r²SCAN, and a calculation can end in one that is up to 0.1 eV per atom above the lowest, with another gap and another ranking of the magnetic orders. An order of the 5f electrons can distort a crystal far more here than it really does: in our tests it strained a cubic one by 3.5%.", "The moments on neptunium are the spins alone, without the orbital moment, which opposes the spin and is usually as large or larger. The real moments on neptunium, and their order, may be quite different, or they may vanish.", "Protactinium and neptunium have no stable isotopes, so this crystal is radioactive.", "Its two gaps alone don't show whether spin–orbit coupling has inverted the bands.", "With spin–orbit coupling a gap in r²SCAN is usually too narrow, unless the bands are inverted, so it needn't be nearer the real one than the gap without.", "r²SCAN can choose the wrong magnetic order, or give one to a crystal that really has none."], "caution": "Some of these results are doubtful; see the notes after them.", "values": {"formation_energy_eV_per_atom": -3.099, "energy_above_hull_meV_per_atom": 53, "cohesive_energy_eV_per_atom": 6.16, "band_gap_eV": 1.14, "gap_is_direct": false, "least_direct_gap_eV": 1.15, "density_g_per_cm3": 6.09, "volume_Å3_per_atom": 19.77, "magnetic_order": "ferrimagnetic", "kind_of_order_is_decided_in_this_method": true, "net_moment_μB_per_formula_unit": 2.0, "formation_energy_with_spin_orbit_eV_per_atom": -3.143, "band_gap_with_spin_orbit_eV": 0.8, "dimensions_of_bonding": 3, "is_polar": true, "nearest_neighbours_Å": {"Np–O": 1.93, "Pa–O": 2.1, "Rb–O": 2.94}, "neighbours": {"Rb1": "6 O at 2.94 to 3.28 Å [2 more O at 3.92 to 3.99 Å]", "Rb2": "6 O at 2.94 to 3.44 Å [3 more O at 3.96 to 4.05 Å]", "Pa": "6 O at 2.10 to 2.30 Å [PaO₆ octahedron, angles 86 to 95°]", "Np1 and Np2": "6 O at 1.93 to 2.18 Å [NpO₆ octahedron, uneven bonds]", "Np3": "6 O (2 at 1.95 to 1.96 and 4 at 2.21 to 2.29 Å, the nearest two 178° apart) [NpO₆ octahedron, uneven bonds, angles 87 to 93°]", "O1 and O12": "2 Np (1 at 1.93 and 1 at 2.29 Å) (141 to 142° apart)", "O2, O6, O7 and O11": "1 Np at 1.95 to 2.10 Å, 1 Pa at 2.13 to 2.30 Å and 1 Rb at 2.94 to 3.27 Å", "O3, O5 and O10": "2 Np at 2.01 to 2.21 Å (140 to 143° apart) and 1 Rb at 2.94 to 3.28 Å", "O4 and O9": "1 Pa at 2.10 Å, 1 Np at 2.17 Å and 2 Rb at 3.01 to 3.19 Å", "O8": "2 Np at 1.99 and 2.21 Å (142° apart) and 1 Rb at 3.44 Å"}, "shortest_distances_of_other_pairs_Å": {"Pa–Np": 3.96, "Np–Np": 3.97}, "lowest_mixture_of_other_formulas": [{"formula": "Rb2Np2O7", "space_group": "Imma", "share_of_atoms": 0.611, "formation_energy_eV_per_atom": -2.879, "structure_is_by_analogy": true}, {"formula": "Np2O5", "space_group": "C2/c", "share_of_atoms": 0.194, "formation_energy_eV_per_atom": -3.315, "structure_is_from": "the Materials Project"}, {"formula": "Pa2O5", "space_group": "R-3m", "share_of_atoms": 0.194, "formation_energy_eV_per_atom": -3.848, "structure_is_from": "our own calculations"}], "energy_above_that_mixture_meV_per_atom": 53}, "structure": {"cell": {"a": 7.931, "b": 7.932, "c": 7.948, "alpha": 119.82, "beta": 90.47, "gamma": 119.49}, "sites": [["Rb", "1a", 0, 0, 0], ["Rb", "1a", 0.3468, 0.5012, 0.8626], ["Pa", "1a", 0.5552, 0.6275, 0.4341], ["Np", "1a", 0.0528, 0.6236, 0.4337], ["Np", "1a", 0.5516, 0.1235, 0.934], ["Np", "1a", 0.553, 0.1253, 0.434], ["O", "1a", 0.2185, 0.8427, 0.3657], ["O", "1a", 0.2357, 0.4923, 0.3668], ["O", "1a", 0.2511, 0.8891, 0.7543], ["O", "1a", 0.4787, 0.3739, 0.1206], ["O", "1a", 0.4819, 0.9972, 0.1068], ["O", "1a", 0.4894, 0.3574, 0.5059], ["O", "1a", 0.6093, 0.8871, 0.3555], ["O", "1a", 0.6114, 0.2437, 0.7582], ["O", "1a", 0.6107, 0.8591, 0.7482], ["O", "1a", 0.8506, 0.3512, 0.1154], ["O", "1a", 0.871, 0.7548, 0.5086], ["O", "1a", 0.8885, 0.4056, 0.5035]], "relaxed_in": "r²SCAN", "before_relaxation": {"source": "a calculated one from the Alexandria database", "space_group": "R-3m", "cell": {"a": 7.919, "c": 19.379}, "sites": [["Rb", "6c", 0, 0, 0.3756], ["Pa", "3a", 0, 0, 0], ["Np", "9d", 0.5, 0, 0.5], ["O", "18h", 0.127, 0.873, 0.1858], ["O", "18h", 0.132, 0.868, 0.9374]]}}, "notes_on_the_results": {"notes": ["The crystal's relaxation began in space group R-3m with 18 atoms in the primitive cell, and didn't keep that symmetry.", "Through its 6 O, Pa shares corners with 6 Np. Through its 6 O, each Np shares corners with 2 Pa and 4 Np (Np–O–Np 140 to 143°). That count leaves out Rb.", "Against the structure on which the magnetic orders were first compared, the lowest one's relaxation strains the crystal by up to 1.8% and shifts atoms by up to 1.20 Å.", "The band gap is indirect, from the zone-boundary point k = (0, 0.5, −0.5) to the zone-boundary point k = (0.5, −0.5, 0). Both edges of the gap belong to the majority spin. The least direct gap within one spin lies at the zone-boundary point k = (0, 0.5, −0.5). r²SCAN puts the filled 5f levels of neptunium too high and the empty ones too low, so the real gap may be much wider than r²SCAN's, as it was by 1.5 to 2 eV in our tests of three dioxides. Here k is in the reciprocal axes of the conventional cell."]}, "run_times": {"relaxation_and_ground_state": ["The learned potential PET-OMat, first guess at the structure, which DFT may not use (18 atoms): 10 s on 4 vCPUs (AMD EPYC).", "r²SCAN single point, 2 runs (18 atoms): 39 s (3×3×3 k-mesh, spin-polarised) and 49 s (108 k-points, light settings) on 4 vCPUs (Intel Xeon).", "r²SCAN single point, 22 runs (spin-polarised): from 11 s (18 atoms, 128 k-points, light settings) to 11 min (36 atoms, 54 k-points, light settings) on 16 vCPUs, summing to 51 min.", "r²SCAN single point (36 atoms, 64 k-points, spin-polarised): 18 min on 32 vCPUs (Intel Xeon).", "r²SCAN relaxation, 2 runs (spin-polarised): 76 s (18 atoms, 5×5×5 k-mesh, 10 steps) and 18 min (36 atoms, 30 k-points, 27 steps) on 16 vCPUs.", "r²SCAN relaxation (36 atoms, 64 k-points, spin-polarised, 30 steps): 3.4 h on 32 vCPUs (Intel Xeon).", "r²SCAN single point, with its SCF unconverged (36 atoms, 64 k-points, spin-polarised): 19 min on 16 vCPUs (Intel Xeon).", "r²SCAN relaxation, with its SCF unconverged (36 atoms, 64 k-points, spin-polarised): 22 min on 16 vCPUs (Intel Xeon).", "r²SCAN single point with band energies, 4 runs (18 atoms, spin-polarised): from 74 s (3×3×3 k-mesh, bands at 16 k-points) to 5.5 min (5×5×5 k-mesh, bands at 30 k-points) on 16 vCPUs, summing to 11 min.", "r²SCAN+SOC single point with band energies, 2 runs (18 atoms, 3×3×3 k-mesh): 27 min (with a search for the band edges over many further k-points) and 33 min (bands at 16 k-points) on 16 vCPUs.", "Together these used 166 vCPU-hours."]}}